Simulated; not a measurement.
{"formula": "Zn2TiO4", "space_group": "P4_322", "property": "point defect", "of": {"defect": "interstitial Ti"}, "method": {"name": "DD-RSH-CAM supercell at one k-point, with the atoms held where r²SCAN left them after a search in PBEsol, and corrected for its size", "program": "VASP 6.6.1, with our DFT code for the band gap and the permittivities, and pydefect 0.10.1 for the correction", "known_error": "This sort of defect wasn't checked systematically, but donors' levels deeper than 0.1 eV were 0.4 eV from measured ones on average, and anion vacancies' 0.2 eV."}, "notes": ["Charges from +4 to +2 were calculated, in a supercell of 112 atoms whose images lie 11.9 Å apart. There, at one mean-value k-point, away from Γ, VASP relaxed ten defect structures with PBEsol, and then, with r²SCAN, the best at each charge that the defect held. A relaxation stops, often at its first step in the second functional, once it is predicted to gain under 4 meV more in the first or 8 meV in the second, and that gain is counted. One that runs out of steps may have up to 50 meV left. The size correction (after Kumagai and Oba) uses a static permittivity of 20 to 27 by axis.", "VASP then ran DD-RSH-CAM on four of the defect's structures and on the perfect cell, with the atoms held. Those are the states that were stable in r²SCAN or might become so, with any other spin that lay lowest in PBEsol but that neither of the two could hold, and the hybrid hasn't tested any other charge. The valence-band top is the perfect cell's highest level, moved by r²SCAN's step from its k-point to the true top, and the gap of 5.6 eV is DD-RSH-CAM's by our DFT code. DD-RSH-CAM's share of exact exchange falls from 100% at short range to 21% at long range, which is the inverse of the crystal's electronic permittivity, and is half way between at 0.3 Å. Where a band edge is made of d levels whose shell isn't full, DD-RSH-CAM's gap can be far too wide: by 1 to 3 eV in the monoxides from MnO to NiO (Liu et al., 2020, J. Phys.: Condens. Matter 32, 015502). In our tests it is 0.7 eV too wide in TiO₂, whose shell is empty, and in LiCoO₂, whose cobalt has no moment, it is 6.5 eV where HSE06 gives 4.2.", "Only its likeliest places were calculated, so a lower one may have been missed.", "The remaining notes are on the crystal's structure and ground state.", "The gap in r²SCAN is typically 20 to 30% too narrow, by our tests."], "caution": "Some of these results are doubtful; see the notes after them.", "values": {"stable_charges": null, "transition_levels": null}, "structure": {"cell": {"a": 5.999, "c": 8.38}, "sites": [["Zn", "4a", 0, 0.2432, 0], ["Zn", "4c", 0.2534, 0.2534, 0.625], ["Ti", "4b", 0.5, 0.2376, 0], ["O", "8d", 0.0244, 0.2646, 0.2503], ["O", "8d", 0.265, 0.4844, 0.0168]], "relaxed_in": "r²SCAN", "starting_structure": "a measured one from the Crystallography Open Database"}, "ground_state": {"method": "r²SCAN", "program": "our DFT code", "energy_above_hull_meV_per_atom": 13, "magnetic_order": "none"}, "notes_on_the_results": {"notes": ["Its levels in DD-RSH-CAM aren't settled, since not every run finished soundly.", "Counting from the valence-band top, the study from r²SCAN's energies, in HSE06's gap of 4.2 eV, has (+4/+3) at 2.98 eV; (+3/+2) not settled; (+2/+1) not settled; (+1/0) not settled. That puts (+4/+3) 1.18 eV below HSE06's conduction-band bottom. Not all of that study's levels are settled.", "These further numbers aren't settled. By DD-RSH-CAM's own states, at +4, +3 and +2, (+4/+3) lies 2.42 eV below the conduction-band bottom."]}, "run_times": {"this_property": ["Our DFT code, r²SCAN DFPT permittivity and Born charges with their ground state (28 atoms, 64 k-points, further k-points of its own for the field's response): 19 s on 16 vCPUs (AMD EPYC).", "Our DFT code, RPA@r²SCAN dielectric matrix at one q-point with its ground state (28 atoms, 2 k-points, 1,258 empty bands, 150 eV screening cutoff): 36 s on 16 vCPUs (AMD EPYC).", "Our DFT code, DD-RSH-CAM single point (28 atoms, 32 k-points): 91 s on 16 vCPUs (AMD EPYC).", "Our DFT code, DD-RSH-CAM's screened stand-in single point with band energies (28 atoms, 32 k-points, bands at 3 k-points): 2.5 min on 16 vCPUs (AMD EPYC).", "Our DFT code, r²SCAN single point (28 atoms, 36 k-points): 11 s on 4 vCPUs (AMD EPYC 9R45).", "Our DFT code, HSE06 single point with band energies (28 atoms, 32 k-points, bands at 3 k-points): 2.1 min on 16 vCPUs (AMD EPYC).", "Our DFT code, r²SCAN single point with band energies (28 atoms, 64 k-points, bands at 4 k-points): 30 s on 4 vCPUs (AMD EPYC).", "Our DFT code, r²SCAN DFPT Γ-point phonons, permittivity and Born charges with their ground state (28 atoms, 64 k-points, further k-points of its own for the field's response): 11 min on 4 vCPUs (Intel Xeon Platinum 8259CL).", "pydefect, finite-size charge corrections, 16 runs: 2 to 3 s each on 4 vCPUs (AMD EPYC), summing to 40 s.", "Its runs, timed or not, include those on the perfect crystal, and the semilocal search for the defect's structures."]}}